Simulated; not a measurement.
{"formula": "Ca5Sb3O", "space_group": "I4/mcm", "property": "Bader charges", "method": {"name": "r²SCAN+rVV10, with Bader's analysis of the density", "program": "our DFT code", "known_error": "In our tests on over 100 crystals, our DFT code's and VASP's mean charges of an element differed by 0.01 e in the median, and by about 0.3 e at most, in perchlorates, where our DFT code's match a calculation with all the electrons."}, "notes": ["Sites are numbered by element in the order of the structure's list, and are given only where an element's atoms differ by 0.05 e or more.", "A Bader charge is not an oxidation state: in a salt it's usually smaller, and in an alloy it also counts how the atoms share the space.", "Our own script averages the atoms' charges, and gives any maximum of the density on a bond between two like atoms of a non-metal or metalloid to those atoms.", "Electrons between the atoms, as in an electride, count as an atom's unless the density has a maximum there.", "The values leave out spin–orbit coupling."], "structure": {"cell": {"a": 8.186, "c": 14.391}, "sites": [["Ca", "4c", 0, 0, 0], ["Ca", "16l", 0.1473, 0.6473, 0.153], ["Sb", "4a", 0, 0, 0.25], ["Sb", "8h", 0.3536, 0.8536, 0], ["O", "4b", 0, 0.5, 0.25]], "relaxed_in": "r²SCAN+rVV10", "starting_structure": "a calculated one from the Alexandria database"}, "values": {"mean_charges_e": {"Ca": 1.41, "Sb": -1.86, "O": -1.51}, "charges_of_unlike_sites_e": {"Ca1": 1.37, "Ca2": 1.43, "Sb1": -2.09, "Sb2": -1.74}, "mean_basin_volumes_Å3": {"Ca": 14.9, "Sb": 49.6, "O": 17.7}}, "ground_state": {"method": "r²SCAN+rVV10", "program": "our DFT code", "energy_above_hull_meV_per_atom": 32, "magnetic_order": "none"}, "run_times": {"this_property": ["Our DFT code, r²SCAN+rVV10 single point with Bader charges (18 atoms, 6×6×6 k-mesh): 18 s on 16 vCPUs (AMD EPYC)."]}}